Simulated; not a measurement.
{"material": "amorphous Sr₀.₈Ge₀.₂O₁.₂ on 4H-SiC", "family": "amorphous insulators on GaN and silicon carbide", "design": {"channel": "4H-SiC", "host": "Sr", "guest": "Ge", "share": 0.2, "nitrogen": 0}, "what": "one cell of amorphous Sr₀.₈Ge₀.₂O₁.₂", "formula": "Sr36Ge9O54", "method": "Quenched from the melt with the learned potential PET-MAD, which also gave the vibrations, and relaxed with its cell in r²SCAN (our DFT code). The gap with vibrations is from one snapshot, so its difference from the gap at rest is noisy. A gap is at Γ. It passes over one filled level for every 20 anions, and up to as many empty ones that are spread over fewer than ten atoms. Our DFT code is version 0.2.0, and VASP is version 6.6.1, in our patched build r10. PET-MAD gives forces in two ways, as the gradient of its energy and by a quicker direct prediction, which needn't agree with it. This cell was quenched with the gradient, and the glasses in the method's own check against measurements with the direct forces. The optical permittivity is from r²SCAN in VASP.", "check_against_measurements": {"summary": "Barriers for holes were compared with 18 photoemission values from three groups, mostly of simple oxides on GaN. A change of insulator within one group's values was 0.63 eV off, against 1.03 eV for predicting no change, but among the metal oxides alone it was hardly better than predicting no change. Barriers for electrons failed the same check (1.6 eV off, no better than no change), and oxynitrides, the interface's own dipole and the other properties are unchecked.", "properties": {"barrier for holes": {"bar": "missed, with an error in a change of 0.63 eV, where 0.5 was allowed and predicting no change gives 1.03", "least_change_taken_as_resolved": "0.65 eV"}}, "failed": {"barrier for electrons": "an error in a change of 1.63 eV, against a bar of 0.50 and 1.60 for predicting no change"}}, "known_limit": "Against 12 measured cases on GaN and SiC, ten of this method's conduction edges were within about 0.8 eV, as often high as low. MgO's was about 3 eV too low, and that of an oxide of Al and Ti 1.5 eV too high. So a change in the barrier for electrons between insulators was no better than predicting none.", "caveats": ["By our own rule, a cell is partly crystallised if its cations' strongest Bragg peak is over half a perfect crystal's. Glassy ones have 0.15 to 0.4 of it, and some lie between.", "The hybrid's gaps of these glasses can miss those of real films by about 2 eV either way. Silica's is 9.9 eV against a measured 8.9 (Afanas'ev and Stesmans, 2000), and MgO's barriers on GaN are 2.3 eV for holes and 0.1 for electrons, against a measured 1.2 and 2.8 (Supardan and colleagues, 2019)."], "quench_ps": 14.4, "partly_crystallised": false, "density_g_cm3": 4.333, "optical_permittivity_zz": 3.091, "gap_ev": {"r2scan": 2.941, "hse06": 3.923, "dielectric_dependent_pbe0": 5.298, "dielectric_dependent_pbe0_with_vibrations": 4.93}, "cations": {"Ge": {"anions_around": 4.0, "median_bond_angstrom": 1.763}, "Sr": {"anions_around": 5.639, "median_bond_angstrom": 2.547}}, "largest_force_left_ev_angstrom": 0.049, "structure_from_learned_potential": {"lattice_angstrom": [[12.153, 0.0, 0.0], [0.0, 12.153, 0.0], [0.0, 0.0, 12.153]], "sites_fractional": [["O", 0.9737, 0.9697, 0.7861], ["Sr", 0.0008, 0.558, 0.9901], ["Sr", 0.6721, 0.2404, 0.6728], ["Sr", 0.2373, 0.1805, 0.6958], ["Sr", 0.2969, 0.664, 0.8837], ["O", 0.1604, 0.4205, 0.6155], ["Sr", 0.5145, 0.6393, 0.0599], ["Sr", 0.9926, 0.3778, 0.7385], ["Ge", 0.8545, 0.051, 0.8046], ["Sr", 0.4466, 0.3957, 0.1896], ["O", 0.0917, 0.9295, 0.0386], ["O", 0.1579, 0.918, 0.2867], ["Sr", 0.22, 0.5505, 0.1537], ["Sr", 0.1614, 0.6484, 0.5683], ["O", 0.972, 0.6032, 0.1876], ["O", 0.4241, 0.9603, 0.1688], ["O", 0.2311, 0.8455, 0.5535], ["O", 0.0908, 0.2423, 0.8329], ["Sr", 0.0247, 0.0222, 0.1933], ["O", 0.8655, 0.4249, 0.9024], ["Sr", 0.1363, 0.0594, 0.9023], ["Ge", 0.2682, 0.8513, 0.6927], ["O", 0.5231, 0.0813, 0.6704], ["O", 0.5642, 0.2832, 0.0487], ["O", 0.7798, 0.3074, 0.5168], ["Sr", 0.7195, 0.4105, 0.0554], ["O", 0.106, 0.1663, 0.072], ["Sr", 0.2435, 0.8507, 0.121], ["O", 0.1474, 0.4922, 0.8364], ["Sr", 0.182, 0.3072, 0.4499], ["O", 0.289, 0.2786, 0.1595], ["O", 0.2241, 0.6384, 0.368], ["Sr", 0.9326, 0.1681, 0.5237], ["O", 0.3539, 0.1903, 0.5232], ["Sr", 0.8237, 0.6876, 0.5291], ["O", 0.7108, 0.0281, 0.2855], ["O", 0.4674, 0.9881, 0.4644], ["Sr", 0.0524, 0.7488, 0.3194], ["O", 0.9836, 0.3687, 0.4619], ["Sr", 0.6624, 0.9244, 0.5989], ["O", 0.2492, 0.9864, 0.7396], ["Sr", 0.8099, 0.7165, 0.141], ["Sr", 0.4154, 0.1461, 0.0715], ["O", 0.8453, 0.0953, 0.9432], ["Sr", 0.2544, 0.0021, 0.4325], ["O", 0.5935, 0.4213, 0.694], ["Ge", 0.1457, 0.2666, 0.1661], ["O", 0.4585, 0.5985, 0.4711], ["O", 0.8112, 0.5187, 0.4035], ["Ge", 0.2411, 0.4589, 0.7281], ["O", 0.0835, 0.2392, 0.2908], ["O", 0.3197, 0.5747, 0.698], ["Sr", 0.6974, 0.244, 0.3415], ["O", 0.4171, 0.6022, 0.2414], ["O", 0.8475, 0.9894, 0.4806], ["O", 0.5825, 0.1987, 0.4942], ["O", 0.6754, 0.5705, 0.151], ["O", 0.8923, 0.8759, 0.2644], ["O", 0.4016, 0.8102, 0.7298], ["Sr", 0.6271, 0.5689, 0.3369], ["O", 0.1161, 0.1112, 0.5374], ["O", 0.69, 0.7355, 0.6725], ["O", 0.5738, 0.3878, 0.3353], ["O", 0.8697, 0.5052, 0.6271], ["O", 0.8567, 0.1666, 0.7143], ["Sr", 0.7071, 0.117, 0.0796], ["Sr", 0.5479, 0.8982, 0.3122], ["Sr", 0.9473, 0.2597, 0.9845], ["Sr", 0.0273, 0.8094, 0.9057], ["O", 0.3661, 0.4963, 0.0123], ["Ge", 0.4762, 0.1126, 0.5364], ["Sr", 0.5062, 0.6434, 0.6702], ["O", 0.1653, 0.6855, 0.0275], ["Ge", 0.3547, 0.575, 0.3718], ["O", 0.3296, 0.3517, 0.7664], ["Ge", 0.5046, 0.899, 0.0633], ["O", 0.8589, 0.7084, 0.9444], ["Ge", 0.7968, 0.9312, 0.3568], ["Sr", 0.4362, 0.9958, 0.8239], ["O", 0.5771, 0.6042, 0.8739], ["Sr", 0.9427, 0.4208, 0.2608], ["O", 0.8184, 0.2791, 0.1607], ["Sr", 0.4783, 0.3797, 0.5096], ["O", 0.3245, 0.1401, 0.9078], ["O", 0.3254, 0.4318, 0.3731], ["O", 0.7092, 0.8214, 0.4052], ["O", 0.1645, 0.7693, 0.7556], ["Sr", 0.6988, 0.7933, 0.8657], ["O", 0.0016, 0.7468, 0.5105], ["O", 0.5585, 0.0088, 0.9873], ["O", 0.0911, 0.3917, 0.1063], ["Sr", 0.7435, 0.5384, 0.7811], ["Sr", 0.2339, 0.3279, 0.9452], ["Ge", 0.8586, 0.4279, 0.5056], ["O", 0.6112, 0.8184, 0.1183], ["Sr", 0.0364, 0.9213, 0.5992], ["O", 0.4133, 0.8168, 0.9872], ["O", 0.7385, 0.97, 0.773], ["Sr", 0.4907, 0.4138, 0.8682]]}, "structure_after_r2scan": {"lattice_angstrom": [[12.144, 0.026, 0.019], [0.026, 12.097, -0.086], [0.019, -0.086, 12.19]], "sites_fractional": [["O", 0.9743, 0.9708, 0.7885], ["Sr", 0.0014, 0.557, 0.9904], ["Sr", 0.68, 0.2384, 0.6637], ["Sr", 0.2335, 0.1841, 0.6923], ["Sr", 0.2953, 0.6616, 0.8823], ["O", 0.1616, 0.3973, 0.6233], ["Sr", 0.5136, 0.6352, 0.0588], ["Sr", 0.9883, 0.3674, 0.7394], ["Ge", 0.8576, 0.0582, 0.7969], ["Sr", 0.448, 0.395, 0.1954], ["O", 0.0885, 0.9274, 0.0377], ["O", 0.1545, 0.9148, 0.287], ["Sr", 0.2225, 0.5505, 0.1559], ["Sr", 0.16, 0.6507, 0.5692], ["O", 0.9678, 0.6043, 0.1847], ["O", 0.4234, 0.9577, 0.168], ["O", 0.2309, 0.8454, 0.5555], ["O", 0.0918, 0.2416, 0.8404], ["Sr", 0.0234, 0.0211, 0.1947], ["O", 0.865, 0.4229, 0.9075], ["Sr", 0.1392, 0.0588, 0.9039], ["Ge", 0.2691, 0.8529, 0.6939], ["O", 0.5223, 0.0852, 0.6665], ["O", 0.5675, 0.2725, 0.0643], ["O", 0.7854, 0.3099, 0.5087], ["Sr", 0.7197, 0.404, 0.0585], ["O", 0.1082, 0.1644, 0.0753], ["Sr", 0.2403, 0.848, 0.1206], ["O", 0.1467, 0.4929, 0.8371], ["Sr", 0.1878, 0.3091, 0.4462], ["O", 0.2888, 0.2757, 0.1711], ["O", 0.2243, 0.6417, 0.3701], ["Sr", 0.94, 0.1724, 0.5032], ["O", 0.3537, 0.1936, 0.5208], ["Sr", 0.8228, 0.6906, 0.5343], ["O", 0.7035, 0.0248, 0.2807], ["O", 0.4673, 0.9889, 0.4615], ["Sr", 0.0471, 0.7486, 0.3204], ["O", 0.9897, 0.3803, 0.4594], ["Sr", 0.6571, 0.9261, 0.5931], ["O", 0.2491, 0.9895, 0.7398], ["Sr", 0.8063, 0.7163, 0.1356], ["Sr", 0.4142, 0.1421, 0.0796], ["O", 0.8392, 0.1046, 0.9344], ["Sr", 0.2547, 0.999, 0.432], ["O", 0.5969, 0.4174, 0.6947], ["Ge", 0.1453, 0.2632, 0.1728], ["O", 0.4606, 0.6045, 0.4719], ["O", 0.812, 0.5258, 0.4074], ["Ge", 0.2397, 0.4537, 0.73], ["O", 0.0801, 0.2315, 0.295], ["O", 0.3165, 0.5688, 0.6926], ["Sr", 0.6958, 0.2438, 0.3378], ["O", 0.4178, 0.6058, 0.2433], ["O", 0.8463, 0.9959, 0.4713], ["O", 0.5825, 0.2, 0.4901], ["O", 0.6741, 0.5669, 0.1503], ["O", 0.8881, 0.8752, 0.2589], ["O", 0.4025, 0.8125, 0.7309], ["Sr", 0.6286, 0.5747, 0.3376], ["O", 0.1181, 0.1092, 0.5366], ["O", 0.6864, 0.7409, 0.6745], ["O", 0.5761, 0.3925, 0.3388], ["O", 0.8696, 0.5055, 0.6313], ["O", 0.8698, 0.1709, 0.7045], ["Sr", 0.7059, 0.1125, 0.0789], ["Sr", 0.5436, 0.8911, 0.3109], ["Sr", 0.9499, 0.2586, 0.9899], ["Sr", 0.0249, 0.8082, 0.9024], ["O", 0.3678, 0.4899, 0.0168], ["Ge", 0.4758, 0.1154, 0.5331], ["Sr", 0.5055, 0.6444, 0.6731], ["O", 0.1652, 0.6819, 0.0278], ["Ge", 0.3563, 0.5802, 0.3738], ["O", 0.3307, 0.3506, 0.7735], ["Ge", 0.5024, 0.8939, 0.0614], ["O", 0.8536, 0.707, 0.9369], ["Ge", 0.7926, 0.9318, 0.352], ["Sr", 0.4367, 0.0028, 0.8211], ["O", 0.5719, 0.6013, 0.8718], ["Sr", 0.9414, 0.4251, 0.2619], ["O", 0.8222, 0.2765, 0.1636], ["Sr", 0.4807, 0.3841, 0.512], ["O", 0.3267, 0.1415, 0.9142], ["O", 0.3276, 0.4363, 0.3753], ["O", 0.7084, 0.8214, 0.4045], ["O", 0.1668, 0.7704, 0.7576], ["Sr", 0.6974, 0.8067, 0.8623], ["O", 0.0008, 0.7504, 0.5129], ["O", 0.5595, 0.9999, 0.9833], ["O", 0.0932, 0.3901, 0.1151], ["Sr", 0.7462, 0.5428, 0.7887], ["Sr", 0.2355, 0.326, 0.9503], ["Ge", 0.8618, 0.4328, 0.5058], ["O", 0.6099, 0.8145, 0.1162], ["Sr", 0.0375, 0.9269, 0.6006], ["O", 0.4095, 0.8099, 0.9894], ["O", 0.7404, 0.9803, 0.7611], ["Sr", 0.493, 0.4102, 0.8657]]}, "run_times": ["r²SCAN and HSE06 on the channel's crystal in our DFT code (8 atoms): 8 s on 16 vCPUs (Intel Xeon).", "melt and quench of the insulator on the channel with PET-MAD, 10 runs (279 atoms): 861 to 2,237 s each on 16 vCPUs (AMD EPYC, Intel Xeon).", "r²SCAN relaxation of the stack in our DFT code, 10 runs (375 atoms): 296 to 822 s each on 16 vCPUs (AMD EPYC, Intel Xeon).", "melt, quench and vibrations of the glass with PET-MAD, on its energy's gradient, 6 runs (99 atoms): 2,099 to 3,152 s each on 4 vCPUs (AMD EPYC, Intel Xeon).", "r²SCAN relaxation of the glass in our DFT code, 6 runs (99 atoms): 117 to 801 s each on 16 vCPUs (AMD EPYC, Intel Xeon).", "levels of the glass in our DFT code, once with HSE06 and twice with dielectric-dependent PBE0, 6 runs (99 atoms): 247 to 426 s each on 16 vCPUs (AMD EPYC, Intel Xeon)."]}